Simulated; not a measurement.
{"formula": "TiV4Mn5", "space_group": "P4/mmm", "property": "electric field gradients and quadrupole couplings", "method": {"name": "r²SCAN", "program": "dft", "known_error": "In our tests on 74 crystals, none a known magnet or with a U, 83 quadrupole couplings lay typically 10% from the measured ones, but small ones can be far off, and in four salts with nearly degenerate d orbitals Fe's Mössbauer splittings were mostly 1.6 to 3 times too large."}, "notes": ["The gradients are for atoms at rest. Vzz is the tensor's principal value of largest size. A coupling is the size of eQVzz/h, for the isotope's tabulated quadrupole moment Q (Stone, IAEA, INDC(NDS)-0833, 2021). A site's number counts its element's sites in the structure's order.", "The gradients are those of the magnetic state, whose order, uneven filling of the orbitals or slight distortion can give a site a gradient or an asymmetry that the structure's symmetry forbids. Where it makes a site's atoms differ, the largest is given. An NQR line leaves out the hyperfine field of that order, which would split it.", "The remaining notes are on the crystal's structure and ground state.", "r²SCAN can give a metal moments that are too large, or that the real one lacks, and can choose the wrong order.", "r²SCAN's large moments on V made several metals' volumes over 5% too large in our tests."], "caution": "Some of these results are doubtful; see the notes after them.", "values": {"sites": {"Ti": {"Vzz_1e21_V_per_m2": -0.39, "asymmetry": 0.0, "isotope": "49Ti", "quadrupole_coupling_size_MHz": 2.33, "highest_NQR_line_MHz": 0.498}, "V1": {"Vzz_1e21_V_per_m2": -0.32, "asymmetry": 0.0, "Vzz_axis": "along c", "isotope": "51V", "quadrupole_coupling_size_MHz": 0.4, "highest_NQR_line_MHz": 0.086}, "V2": {"Vzz_1e21_V_per_m2": 0.13, "asymmetry": 0.0, "Vzz_axis": "along c", "isotope": "51V", "quadrupole_coupling_size_MHz": 0.16, "highest_NQR_line_MHz": 0.034}, "Mn1": {"Vzz_1e21_V_per_m2": -0.2, "asymmetry": 0.0, "isotope": "55Mn", "quadrupole_coupling_size_MHz": 1.6, "highest_NQR_line_MHz": 0.479}, "Mn2": {"Vzz_1e21_V_per_m2": 0.73, "asymmetry": 0.0, "isotope": "55Mn", "quadrupole_coupling_size_MHz": 5.82, "highest_NQR_line_MHz": 1.74}, "Mn3": {"Vzz_1e21_V_per_m2": -0.31, "asymmetry": 0.0, "isotope": "55Mn", "quadrupole_coupling_size_MHz": 2.47, "highest_NQR_line_MHz": 0.74}}}, "structure": {"cell": {"a": 2.968, "c": 14.949}, "sites": [["Ti", "1a", 0, 0, 0], ["V", "2g", 0, 0, 0.2005], ["V", "2g", 0, 0, 0.4003], ["Mn", "1d", 0.5, 0.5, 0.5], ["Mn", "2h", 0.5, 0.5, 0.1066], ["Mn", "2h", 0.5, 0.5, 0.3021]], "relaxed_in": "r²SCAN", "starting_structure": "a calculated one from the Open Quantum Materials Database"}, "ground_state": {"method": "r²SCAN", "program": "dft", "energy_above_hull_meV_per_atom": 0, "magnetic_order": "ferrimagnetic"}, "notes_on_the_results": {"notes": ["By Löwdin's projections, V1's d orbitals hold 3.94 electrons, and dxy + dx²−y² − (dxz + dyz)/2 − dz² is −0.01, with z along the axis of Vzz; V2's d orbitals hold 3.95 electrons, and dxy + dx²−y² − (dxz + dyz)/2 − dz² is −0.01, with z along the axis of Vzz. These counts move charge from anions to cations, so they compare only between sites with like neighbours, and to about 0.03 electron. A positive imbalance makes Vzz more positive, but uneven p orbitals, which aren't counted, often outweigh it.", "At Ti, Mn1, Mn2 and Mn3, a coarser mesh of k-points may change the gradient by up to a quarter, or by 0.04 × 10²¹ V/m² where it is small."]}, "run_times": {"this_property": ["r²SCAN single point with electric field gradients, 2 runs (10 atoms, spin-polarised): 51 s (1,350 k-points) and 79 s (3,136 k-points) on 16 vCPUs (AMD EPYC).", "r²SCAN single point (10 atoms, 676 k-points, spin-polarised): 89 s on 4 vCPUs (AMD EPYC).", "Together these used 41 vCPU-minutes."]}}